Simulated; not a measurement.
{"formula": "TlMnFeCl5", "space_group": "P-1", "property": "band gap", "method": {"name": "HSE06, without phonons or spin–orbit coupling, but for the values that name the coupling", "program": "dft", "known_error": "In our tests on 44 magnetic insulators of 3d metals, HSE06 missed the measured gap, mostly an edge of absorption, by 0.7 eV on average, and was usually too wide."}, "notes": ["Whether the gap is direct is judged in the zone of the magnetic cell, which is twice as large as the crystal's primitive cell and folds its bands.", "Excitations within a partly filled d shell can absorb light far below this gap.", "That is with the moments along c, and is only an estimate, since a magnet's band edges may be other states in the two methods.", "The remaining notes are on the crystal's structure and ground state.", "r²SCAN+U+rVV10 can choose the wrong magnetic order, or give one to a crystal that really has none.", "With a U, an order of the d orbitals can distort a crystal far more than it really does."], "caution": "The crystal's structure or ground state is in some doubt; see the notes after the results.", "values": {"band_gap_eV": 3.48, "gap_type": "direct", "least_direct_gap_eV": 3.48, "band_gap_with_spin_orbit_eV": 3.47, "sizes_of_the_largest_moments_within_atomic_spheres_μB": {"Mn": 4.47, "Fe": 3.49}}, "structure": {"cell": {"a": 6.945, "b": 7.259, "c": 9.155, "alpha": 109.98, "beta": 97.48, "gamma": 107.67}, "sites": [["Tl", "2i", 0.3629, 0.6988, 0.184], ["Mn", "1a", 0, 0, 0], ["Mn", "1b", 0, 0, 0.5], ["Fe", "2i", 0.3006, 0.6512, 0.6906], ["Cl", "2i", 0.0283, 0.1553, 0.7954], ["Cl", "2i", 0.0468, 0.6662, 0.8317], ["Cl", "2i", 0.2821, 0.8479, 0.5399], ["Cl", "2i", 0.2908, 0.3256, 0.5271], ["Cl", "2i", 0.3998, 0.2046, 0.0994]], "relaxed_in": "r²SCAN+U+rVV10 (U = 1.7 eV on Mn and 2.5 eV on Fe)", "starting_structure": "a calculated one from the Alexandria database"}, "ground_state": {"method": "r²SCAN+U+rVV10", "program": "dft", "energy_above_hull_meV_per_atom": 42, "band_gap_eV": 2.76, "band_gap_with_spin_orbit_eV": 2.75, "magnetic_order": "antiferromagnetic", "kind_of_order_is_decided_in_this_method": false}, "notes_on_the_results": {"notes": ["The gap with spin–orbit coupling is HSE06's, less the 0.01 eV that the coupling takes from the gap in r²SCAN+U+rVV10 on this structure.", "The remaining notes are on the crystal's structure and ground state.", "The crystal's relaxation began in space group C2/c with 16 atoms in the primitive cell, and didn't keep that symmetry.", "The magnetic order is undecided, since the lowest states are too close to rank with confidence.", "The gap depends on the order: in r²SCAN+U+rVV10 and on the same k-points, another state, with a net moment of 1.0 μB per formula unit, has a gap that is 0.18 eV narrower."]}, "run_times": {"this_property": ["HSE06 single point with band energies (32 atoms, 12 k-points, bands at 7 k-points, spin-polarised): 3.4 min on 32 vCPUs (Intel Xeon)."]}}